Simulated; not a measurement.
{"formula": "K2PdSb2", "space_group": "Cmcm", "property": "spin–orbit splittings at the band edges", "method": {"name": "r²SCAN with spin–orbit coupling", "program": "dft", "known_error": "In our tests on 11 semiconductors with no atom heavier than tellurium, r²SCAN's split-off energies were typically 5% under the measured ones (in Carrier and Wei, arXiv:cond-mat/0403409), while its gaps are usually too narrow, and its spin splittings have had only one test against measurement (Sakano et al., arXiv:1205.3005)."}, "notes": ["The bands, and so the gap, were made self-consistent with spin–orbit coupling, with no atom moved.", "The crystal has an inversion, which with time reversal keeps every level twofold, so no band's spins are split.", "Coordinates of k are in the reciprocal axes of the conventional cell.", "The remaining notes are on the crystal's structure and ground state.", "Without spin–orbit coupling, a narrow gap in r²SCAN+rVV10 of a compound of Sb, Te, Hg or Tl can be too wide as well as too narrow."], "structure": {"cell": {"a": 7.003, "b": 14.514, "c": 6.299}, "sites": [["K", "4c", 0, 0.1958, 0.25], ["K", "4c", 0, 0.5951, 0.25], ["Pd", "4a", 0, 0, 0], ["Sb", "8g", 0.2004, 0.8879, 0.25]], "relaxed_in": "r²SCAN+rVV10", "starting_structure": "a calculated one, made by putting other elements into a structure from the Materials Project or the Crystallography Open Database and relaxing it with the learned potential PET-OMat"}, "values": {"r²SCAN_gap_without_the_coupling_eV": 0.85, "r²SCAN_gap_with_the_coupling_eV": 0.84, "valence_top_at": "near k = (0.6, 0.01, 0)", "conduction_bottom_at": "near k = (0.53, 0.01, 0.32)", "valence_spin_splitting_meV": 0, "valence_spin_splitting_coefficient_α_eV_Å": 0, "conduction_spin_splitting_meV": 0, "conduction_spin_splitting_coefficient_α_eV_Å": 0}, "ground_state": {"method": "r²SCAN+rVV10", "program": "dft", "energy_above_hull_meV_per_atom": 0, "magnetic_order": "none"}, "notes_on_the_results": {"notes": ["Without the coupling, neither edge is a threefold level that lies clear of the other bands, so no split-off energy is given."]}, "run_times": {"this_property": ["r²SCAN single point, 2 runs (10 atoms): 8 s (36 k-points) and 33 s (128 k-points) on 4 vCPUs.", "r²SCAN single point with band energies, 2 runs (10 atoms, 90 k-points): 8 s (bands at 92 k-points) and 10 s (bands at 59 k-points) on 16 vCPUs (AMD EPYC).", "r²SCAN single point with band energies, 2 runs (10 atoms, 90 k-points): 15 s (bands at 15 k-points) and 37 s (bands at 39 k-points) on 4 vCPUs.", "r²SCAN+SOC single point with band energies (10 atoms, 48 k-points, with a search for the band edges over many further k-points): 11 s on 16 vCPUs (AMD EPYC).", "Together these used 14 vCPU-minutes."]}}